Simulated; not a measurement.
{"defect": "N in place of O", "place": "6.6 Å into the amorphous InGaZnO₄ from interface 2, amorphous InGaZnO₄ over amorphous Al₂O₃", "stack": "amorphous Al₂O₃ on amorphous InGaZnO₄", "series": ["N on the O site in a stack of amorphous Al₂O₃ on amorphous InGaZnO₄, by its depth at interface 2, amorphous InGaZnO₄ over amorphous Al₂O₃"], "model": "The clean cell has 270 atoms and is 11.0 × 11.0 Å in the plane. It repeats 14 Å of amorphous InGaZnO₄ and 11 Å of amorphous Al₂O₃, with no vacuum. The periodic stack has 14 Å of amorphous InGaZnO₄ and 11 Å of amorphous Al₂O₃, with two abrupt interfaces and no hydrogen. Both glasses were melted and quenched together, with walls to keep their cations from mixing, on the learned potential NEP89, and then annealed on the learned potential PET-MAD, while a restraint kept the layers from polarising along the normal. This one was chosen from 8 that r²SCAN relaxed, by their energies, gaps, built-in fields and odd coordinations. r²SCAN aged it by keeping whichever of 630 local disturbances lowered it, and relaxed its atoms and its period at a fixed area. The disorder of so small a cell leaves a built-in field of about 0.4 V/nm in the amorphous InGaZnO₄, in r²SCAN. It is one model of many possible local structures.", "method": "Plane-wave PAW DFT in our DFT code, with waves that fade out about a cutoff of 510 eV and end at 561, the one k-point (¼, ¼, ¼) and 0.01 eV of Gaussian smearing. The meta-GGA r²SCAN and the screened hybrid HSE06 each relaxed all the atoms, at a fixed lattice. The learned potential PET-MAD, which knows no charge, relaxed 50 starts near this site and proposed 19 forms. Rough neutral single points, and then the relaxed states' orbitals, suggested which charges could be stable with the Fermi level between about -0.2 and 2.9 eV on HSE06's scale below. No charge past ±4 was tried, nor past ±2 in a cell that differs from the clean one only by an O atom or an added H. This case is an exception, as its search went on to +5. r²SCAN relaxed the likeliest forms, and some that were built by rule, with the charge +5, +4, +3, +2, +1, 0 or −1. In each charge that it held, it also relaxed any new form among the lowest two that another learned potential found from those forms and 32 or more distortions. That search had two rounds, whose starts and forms are counted together, repeats included. The second had more and other distortions, and handed up to twice as many forms to r²SCAN. In the end, in the model of the images, one Gaussian and its dipole were replaced, unless that gave a lower energy, by three Gaussian charges of either sign, at the defect's centre and 4 Å above and below it, which add up to its own and are fitted to the far atoms' potential. The forms were then ranked again. HSE06 relaxed the lowest of them and further starts, with the charge +5, +4, +3, +2, +1, 0 or −1. Each charge's lowest state was then solved again, in every functional, with a free spin and a search for lower electronic states. A charge counts only if it stays at the defect. Its periodic images are removed by this study's own solution of Komsa and Pasquarello's model, with a Gaussian charge and a fitted dipole between layers of calculated permittivity, lined up at the far atoms. As a check, HSE06 relaxed each state again in a cell of twice the area, without that search. A layer's band edges are calculated apart, in the same functional on a k-mesh, and lined up by the potential at its inner atoms. They are the bulk material's, and lack a thin layer's confinement, though a monolayer's are those of the lone sheet. A crystal's have r²SCAN's shift from spin–orbit coupling, which nothing else has, and a glass's lie in the tails of its bands. No energy has vibrations or temperature.", "known_errors": "Against 10 measured levels of dangling bonds at Si and SiC under SiO₂, HSE06 was 0.58 eV off on average (28% of the gap). That failed our check, as it did no better between like cases than predicting no change. On Si its +1/0 levels were on average 0.31 eV too low (28%), and its 0/−1 levels 0.13 eV too high (12%). On SiC those of a C adatom over a second-layer C, which may not be the measured centre, were 2.01 eV too high (62%). Against 46 measured levels of main-group defects in bulk crystals, placed in the middle of such stacks' channels, HSE06 gave a value for 43, and was 0.13 eV off on average (7% of the gap). That missed our marks, but beat predicting no change between like cases. Against 24 measured levels of transition metals placed likewise, HSE06 was 0.18 eV off on average (13% of the gap). That passed our check. Against 9 measured levels in insulators, which are less surely assigned, HSE06 gave a value for 7, and was 0.54 eV off on average (8% of the insulator's calculated gap), mostly too low. That missed our marks, but beat predicting no change between like cases. Against 36 measured valence offsets at insulators, HSE06 was 0.73 eV off on average (36% of their size), mostly too low. That missed our marks, but beat predicting no change between like cases. HSE06's isotropic hyperfine couplings were a median of 22% from 9 measured ones. That missed our marks, but beat predicting no change between like cases. This stack's HSE06 barrier for holes from amorphous InGaZnO₄ into amorphous Al₂O₃, as a mean over its interfaces, is 1.21 eV (127%) under one laboratory's measurement, and has the opposite sign, so which side's band edge is the higher is probably wrong here. A 4×4 k-mesh moved r²SCAN's formation energies of seven defects by up to 0.03 eV (about 1%) in a stack on Si that is 12 Å wide, and a Si vacancy's by 0.18 eV (about 5%) in one of 11 Å. The search for forms had one round unless the method says two, and it can miss a lower one, above all in a glass. After one round, a harder search put some charge over 0.1 eV lower in r²SCAN in 18 of 70 random defects, by 0.55 eV on average (19% of those formation energies) and up to 1.3. After two, a third round did so in 8 of 50 others, by 0.47 eV on average (23% of those formation energies) and up to 1.0. A state with fewer than two unpaired electrons had our DFT code's light search for lower electronic states, and its standard one lowered none of 180 such states. In 139 defects, VASP's r²SCAN levels on the same structures differed by 0.02 eV on average (0.8% of the first layer's HSE06 gap).", "notes": ["In HSE06 charge +2 lies 0.36 eV lower, by its relaxation alone, once the defect has moved to a site nearby, which isn't counted here.", "In HSE06 these atoms have left their sites in the clean stack, by up to 2.7 Å: in charge +5 and +4, N271, Zn60, O75, O140 and O243; in charge +3, N271 and O140; in charge +2, N271; in charge +1, N271 and Zn60; in charge −1, Zn60. The energies and levels of such a charge include that rearrangement.", "In charge +5 and +1 the atoms ended in different forms in HSE06 and r²SCAN, so part of their difference is one of structure.", "In HSE06's charge +5, +4 and −1 the stack has rebonded well beyond the defect, and an atom over 5 Å away has moved by over 1 Å. Its energy and levels include that rearrangement.", "A cell of twice the area moves HSE06's energy of charge +3 by -0.51 eV, so the values aren't converged to better than that.", "In a cell of twice the area, charge +3 relaxed to other bonds, which is part of its change there.", "In HSE06's charge +5 and +4 the atoms that have moved or rebonded reach nearly or right across the cell, so that form may need its own periodic images. ", "In HSE06 the far atoms' potential fits the model of charge +5, +4 and +3 poorly, so its correction is less sure.", "A level within about 1 eV of an edge of amorphous InGaZnO₄ may be that of a carrier which the glass traps by itself, beside the defect.", "In charge +2 it lies 5.3 Å into the amorphous InGaZnO₄ from interface 2, amorphous InGaZnO₄ over amorphous Al₂O₃.", "In charge +1 it lies 5.4 Å into the amorphous InGaZnO₄ from interface 2, amorphous InGaZnO₄ over amorphous Al₂O₃.", "In HSE06 the valence band of amorphous Al₂O₃ reaches into the gap of amorphous InGaZnO₄, to 0.06 eV, so a level or a Fermi level under that lies in that band.", "In the cell of twice the area, the stack rearranged far from the defect in charge −1, so that gives no check."], "conventions": "Edges, levels and orbitals count from each functional's own valence edge of amorphous InGaZnO₄, where that layer comes nearest to the defect. A formation energy has the Fermi level there, and exchanges atoms with N₂ molecules and O₂ molecules. Atoms keep their numbers in the clean stack. The near atoms' places count from the defect's centre, with z across the layers. Each is at its periodic image nearest that, so a bond may cross the cell's edge. An IAO charge is an atom's charge in our DFT code's intrinsic atomic orbitals. A distortion includes any shift of whole layers against each other, which so small a cell can exaggerate.", "the_site_in_the_clean_stack_in_HSE06": {"atoms": [{"atom": "O95", "bonds_angstrom": ["Ga 1.902", "Ga 2.034", "Zn 2.034", "In 2.190"], "bond_angles_degrees": [88.5, 91.4, 97.7, 114.8, 115.4, 137.8], "iao_charge": -0.9}]}, "band_edges_eV": {"HSE06": {"amorphous InGaZnO₄": {"valence": 0.0, "conduction": 2.62}, "amorphous Al₂O₃": {"valence": 0.06, "conduction": 5.5}}, "HISS": {"amorphous InGaZnO₄": {"valence": 0.0, "conduction": 3.55}, "amorphous Al₂O₃": {"valence": -0.01, "conduction": 6.5}}, "TASK": {"amorphous InGaZnO₄": {"valence": 0.0, "conduction": 2.47}, "amorphous Al₂O₃": {"valence": -0.05, "conduction": 6.07}}, "r²SCAN": {"amorphous InGaZnO₄": {"valence": 0.0, "conduction": 1.51}, "amorphous Al₂O₃": {"valence": 0.03, "conduction": 4.4}}}, "lowest held charges as the Fermi level rises through the gap of amorphous InGaZnO₄": {"HSE06": ["+5", "−1"], "HISS": ["+5", "−1"], "TASK": ["+5", "−1"], "r²SCAN": ["+5", "+4", "−1"]}, "charge_transition_levels": [{"charges": "+5/+4", "eV": {"HSE06": 2.04, "HISS": 2.65, "TASK": 1.02, "r²SCAN": 0.72}, "against amorphous InGaZnO₄": {"in the gap": ["HSE06", "HISS", "TASK", "r²SCAN"]}, "in_HSE06": {"both_charges_can_be_the_lowest": false, "note": "The two charges differ in their bonds, so the distortion and any relaxation energy include that rebonding, which may have a barrier.", "from the edges of amorphous InGaZnO₄, eV": {"over_valence": 2.04, "under_conduction": 0.58}, "from the edges of amorphous Al₂O₃, eV": {"over_valence": 1.98, "under_conduction": 3.46}, "at the fixed atoms of charge +4": {"vertical_level_eV": 0.2, "relaxation_energy_eV": 1.85}}}, {"charges": "+5/−1", "eV": {"HSE06": 1.84, "HISS": 2.34, "TASK": 0.89, "r²SCAN": 0.86}, "against amorphous InGaZnO₄": {"in the gap": ["HSE06", "HISS", "TASK", "r²SCAN"]}, "in_HSE06": {"both_charges_can_be_the_lowest": true, "note": "The two charges differ in their bonds, so the distortion and any relaxation energy include that rebonding, which may have a barrier.", "from the edges of amorphous InGaZnO₄, eV": {"over_valence": 1.84, "under_conduction": 0.78}, "from the edges of amorphous Al₂O₃, eV": {"over_valence": 1.78, "under_conduction": 3.66}}}, {"charges": "+4/+3", "eV": {"HSE06": 2.38, "HISS": 2.89, "TASK": 1.08, "r²SCAN": 1.35}, "against amorphous InGaZnO₄": {"in the gap": ["HSE06", "HISS", "TASK", "r²SCAN"]}, "in_HSE06": {"both_charges_can_be_the_lowest": false, "note": "The two charges differ in their bonds, so the distortion and any relaxation energy include that rebonding, which may have a barrier.", "from the edges of amorphous InGaZnO₄, eV": {"over_valence": 2.38, "under_conduction": 0.24}, "from the edges of amorphous Al₂O₃, eV": {"over_valence": 2.32, "under_conduction": 3.12}}}, {"charges": "+4/−1", "eV": {"HSE06": 1.8, "HISS": 2.28, "TASK": 0.87, "r²SCAN": 0.88}, "against amorphous InGaZnO₄": {"in the gap": ["HSE06", "HISS", "TASK", "r²SCAN"]}}, {"charges": "+3/+2", "eV": {"HSE06": 2.01, "HISS": 2.69, "TASK": 1.17, "r²SCAN": 0.97}, "against amorphous InGaZnO₄": {"in the gap": ["HSE06", "HISS", "TASK", "r²SCAN"]}, "in_HSE06": {"both_charges_can_be_the_lowest": false, "mass_weighted_distortion_angstrom_root_u": 18.0, "note": "The two charges differ in their bonds, so the distortion and any relaxation energy include that rebonding, which may have a barrier.", "from the edges of amorphous InGaZnO₄, eV": {"over_valence": 2.01, "under_conduction": 0.62}, "from the edges of amorphous Al₂O₃, eV": {"over_valence": 1.94, "under_conduction": 3.5}, "eV in a cell of twice the area": 2.58}}, {"charges": "+2/+1", "eV": {"HSE06": 1.78, "HISS": 2.08, "TASK": 1.24, "r²SCAN": 1.04}, "against amorphous InGaZnO₄": {"in the gap": ["HSE06", "HISS", "TASK", "r²SCAN"]}, "in_HSE06": {"both_charges_can_be_the_lowest": false, "mass_weighted_distortion_angstrom_root_u": 13.8, "note": "The two charges differ in their bonds, so the distortion and any relaxation energy include that rebonding, which may have a barrier.", "from the edges of amorphous InGaZnO₄, eV": {"over_valence": 1.78, "under_conduction": 0.85}, "from the edges of amorphous Al₂O₃, eV": {"over_valence": 1.71, "under_conduction": 3.73}, "at the fixed atoms of charge +1": {"vertical_level_eV": -0.21, "relaxation_energy_eV": 1.98}, "eV in a cell of twice the area": 1.86}}, {"charges": "+1/0", "eV": {"HSE06": 1.75, "HISS": 2.35, "TASK": 0.27, "r²SCAN": 0.63}, "against amorphous InGaZnO₄": {"in the gap": ["HSE06", "HISS", "TASK", "r²SCAN"]}, "in_HSE06": {"both_charges_can_be_the_lowest": false, "mass_weighted_distortion_angstrom_root_u": 22.5, "note": "The two charges differ in their bonds, so the distortion and any relaxation energy include that rebonding, which may have a barrier.", "from the edges of amorphous InGaZnO₄, eV": {"over_valence": 1.75, "under_conduction": 0.87}, "from the edges of amorphous Al₂O₃, eV": {"over_valence": 1.69, "under_conduction": 3.75}, "at the fixed atoms of charge 0": {"vertical_level_eV": -0.08, "relaxation_energy_eV": 1.83}, "eV in a cell of twice the area": 1.6}}, {"charges": "0/−1", "eV": {"HSE06": 1.09, "HISS": 1.39, "TASK": 0.59, "r²SCAN": 0.42}, "against amorphous InGaZnO₄": {"in the gap": ["HSE06", "HISS", "TASK", "r²SCAN"]}, "in_HSE06": {"both_charges_can_be_the_lowest": false, "note": "The two charges differ in their bonds, so the distortion and any relaxation energy include that rebonding, which may have a barrier.", "from the edges of amorphous InGaZnO₄, eV": {"over_valence": 1.09, "under_conduction": 1.54}, "from the edges of amorphous Al₂O₃, eV": {"over_valence": 1.02, "under_conduction": 4.41}, "at the fixed atoms of charge 0": {"vertical_level_eV": 3.2, "relaxation_energy_eV": 2.12}}}], "U = E(q+1) + E(q−1) − 2E(q), in eV, by q": {"+4": {"HSE06": 0.34, "HISS": 0.23, "TASK": 0.06, "r²SCAN": 0.62}, "+3": {"HSE06": -0.38, "HISS": -0.2, "TASK": 0.09, "r²SCAN": -0.37}, "+2": {"HSE06": -0.23, "HISS": -0.61, "TASK": 0.07, "r²SCAN": 0.07}, "+1": {"HSE06": -0.02, "HISS": 0.27, "TASK": -0.97, "r²SCAN": -0.41}, "0": {"HSE06": -0.66, "HISS": -0.96, "TASK": 0.33, "r²SCAN": -0.21}}, "charge_states": [{"charge": "+5", "formation_energy_eV": {"HSE06": -5.13, "HISS": -7.67, "r²SCAN": 0.04}, "in_HSE06": {"net_spin_moment_mu_B": 0, "atoms": [{"atom": "N271", "bonds_angstrom": {"O258": 1.22, "O243": 1.233, "In23": 2.193}, "bond_angles_degrees": [114.8, 120.2, 122.6], "iao_charge": 0.35}, {"atom": "Ga4", "bonds_angstrom": {"O198": 1.831, "O87": 1.89, "O227": 1.985, "O247": 2.014, "O232": 2.078}, "iao_charge": 1.02, "iao_charge_in_the_clean_stack": 1.01}, {"atom": "O127", "bonds_angstrom": {"Zn54": 1.888, "In23": 2.151, "Zn57": 2.272, "In30": 2.372}, "bond_angles_degrees": [87.2, 88.6, 110.0, 116.0, 121.2, 128.9], "iao_charge": -1.07, "iao_charge_in_the_clean_stack": -1.05}, {"atom": "Ga13", "bonds_angstrom": {"O245": 1.826, "O129": 1.837, "O140": 1.84, "O85": 1.877}, "bond_angles_degrees": [98.7, 99.7, 101.9, 103.7, 113.9, 133.2], "iao_charge": 1.06, "iao_charge_in_the_clean_stack": 1.02}, {"atom": "O258", "bonds_angstrom": {"N271": 1.22}, "iao_charge": -0.32, "iao_charge_in_the_clean_stack": -0.93}, {"atom": "Ga16", "bonds_angstrom": {"O116": 1.832, "O232": 1.876, "O88": 1.891, "O126": 1.949}, "bond_angles_degrees": [98.6, 101.1, 102.2, 108.3, 109.4, 132.1], "iao_charge": 1.04, "iao_charge_in_the_clean_stack": 1.06}, {"atom": "O238", "bonds_angstrom": {"Ga17": 1.903, "Ga19": 1.962, "Zn58": 2.022}, "bond_angles_degrees": [93.6, 95.7, 134.4], "iao_charge": -0.91, "iao_charge_in_the_clean_stack": -0.86}, {"atom": "Ga17", "bonds_angstrom": {"O75": 1.823, "O131": 1.861, "O64": 1.882, "O238": 1.903}, "bond_angles_degrees": [89.0, 90.6, 104.9, 108.2, 115.1, 135.7], "iao_charge": 1.06, "iao_charge_in_the_clean_stack": 1.06}], "new_bonds_angstrom": {"Ga4–O247": 2.01, "Ga13–O140": 1.84, "Ga16–O88": 1.89, "Ga17–O75": 1.82, "Ga19–O116": 2.0, "In21–O72": 2.17, "In23–O232": 2.1, "In23–N271": 2.19, "In26–O87": 2.38, "In30–O127": 2.37, "In39–O117": 2.15, "Zn48–O67": 1.96, "Zn49–O88": 2.16, "Zn50–O110": 2.16, "Zn50–O237": 2.01, "Zn56–O224": 2.06, "Zn57–O247": 2.0, "Zn58–O257": 2.05, "Zn60–O64": 2.07, "Zn60–O126": 1.98, "O124–Al155": 1.89, "Al170–O222": 2.17, "Al187–O249": 1.86, "O243–N271": 1.23, "O258–N271": 1.22}, "broken_bonds_angstrom": {"Ga4–O127": 3.26, "Ga13–O258": 3.4, "Ga16–O238": 3.15, "Ga17–O243": 3.0, "In21–O67": 3.08, "In23–O258": 3.03, "In26–O198": 3.36, "In27–O116": 2.63, "In30–O140": 3.93, "In33–O243": 3.97, "In39–O72": 3.42, "In39–O261": 2.81, "Zn48–O247": 3.2, "Zn50–O75": 3.49, "Zn50–O258": 2.92, "Zn54–O237": 3.43, "Zn56–O75": 3.73, "Zn57–O140": 3.99, "Zn58–O243": 4.26, "Zn60–O68": 3.64, "Zn60–O129": 3.55, "O88–Al155": 3.46, "O97–Al187": 2.63, "Al159–O249": 2.36, "Al165–O222": 2.72}, "largest_move_of_a_host_atom_angstrom": {"within 5 Å": 2.11, "beyond": 1.04}, "localised_orbitals": [{"eV": 3.07, "spin": "both", "filling": 0.0, "share_on_the_near_atoms": 0.74, "largest_shares": {"N271": 0.32, "O258": 0.17, "O243": 0.15}}], "included_correction_for_periodic_images_eV": 1.84, "near_atoms_angstrom": {"O140": [-0.66, -0.08, 0.45], "Zn60": [-0.12, -1.61, -0.6], "Ga13": [0.23, 0.0, 2.05], "In23": [-1.44, 1.49, -0.57], "O243": [1.08, 2.08, 0.8], "O238": [0.68, 0.75, -2.33], "Ga17": [2.21, 0.27, -1.31], "O64": [1.93, -1.52, -0.82], "N271": [-0.06, 2.55, 0.76], "O245": [1.98, -0.52, 1.96], "O263": [0.19, -3.08, 0.65], "O126": [-1.15, -1.99, -2.25], "O129": [-0.54, -1.42, 2.91], "O232": [-2.64, 0.48, -1.97], "O75": [3.43, 1.17, -0.29], "O85": [0.21, 1.23, 3.47], "O258": [-0.44, 3.31, 1.63], "O227": [-1.48, 2.83, -2.2], "Ga16": [-1.97, -0.6, -3.35], "O127": [-3.29, 2.14, 0.31], "Zn58": [0.11, 2.41, -3.33], "Ga19": [1.23, -0.2, -3.95], "O131": [3.05, -0.26, -2.88], "Zn57": [-4.32, 0.58, -0.98], "O116": [-0.66, -0.33, -4.6], "In30": [-4.01, 0.95, 2.23], "Zn50": [2.22, 4.23, 0.85], "Ga4": [-3.21, 2.22, -2.96], "Zn54": [-3.42, 4.02, 0.22], "O198": [-2.87, 1.22, -4.45], "O88": [-3.4, -1.53, -4.17], "O247": [-5.09, 1.88, -2.3], "O87": [-3.48, 4.06, -3.33]}}, "higher_forms_without_the_electronic_search": {"HSE06": [{"eV_higher": 0.36, "net_spin_moment_mu_B": 0, "new_bonds_angstrom": {"Ga4–O247": 2.03, "Ga13–O140": 1.83, "Ga16–O88": 1.9, "Ga16–O198": 2.21, "Ga17–O75": 1.85, "Ga19–O116": 2.0, "In21–O72": 2.23, "In23–O232": 2.16, "In23–O243": 2.28, "In26–O87": 2.35, "In30–O127": 2.29, "In39–O117": 2.19, "Zn48–O67": 2.03, "Zn49–O88": 2.21, "Zn50–O110": 1.99, "Zn50–O132": 2.21, "Zn50–N271": 2.28, "Zn56–O224": 2.09, "Zn57–O247": 2.02, "Zn58–O257": 2.04, "Zn60–O64": 2.04, "Zn60–O126": 2.0, "O124–Al155": 1.91, "Al170–O222": 2.26, "Al187–O249": 1.86, "O243–N271": 1.23, "O258–N271": 1.24}, "broken_bonds_angstrom": {"Ga4–O127": 3.27, "Ga13–O258": 3.05, "Ga16–O238": 3.02, "Ga17–O243": 2.34, "Ga19–O131": 2.31, "In21–O67": 2.89, "In25–O117": 2.61, "In26–O198": 3.33, "In30–O140": 3.79, "In33–O243": 3.84, "In38–O132": 2.64, "In39–O72": 3.23, "Zn48–O247": 3.16, "Zn50–O75": 4.01, "Zn50–O243": 3.2, "Zn50–O258": 2.72, "Zn56–O75": 3.61, "Zn57–O140": 3.91, "Zn58–O243": 2.98, "Zn60–O68": 3.66, "Zn60–O129": 3.55, "O88–Al155": 3.44, "O97–Al187": 2.65, "Al159–O249": 2.35, "Al165–O222": 2.7}}], "r²SCAN": [{"eV_higher": 0.12, "net_spin_moment_mu_B": 0, "new_bonds_angstrom": {"Ga4–O247": 2.01, "Ga13–O140": 1.85, "Ga16–O88": 1.89, "Ga17–O75": 1.83, "Ga19–O116": 2.01, "In21–O72": 2.21, "In23–O232": 2.11, "In23–N271": 2.18, "In26–O87": 2.33, "In30–O127": 2.29, "In39–O117": 2.2, "Zn48–O67": 2.04, "Zn49–O88": 2.19, "Zn50–O110": 2.01, "Zn56–O224": 2.08, "Zn57–O247": 2.03, "Zn58–O257": 2.02, "Zn60–O64": 2.05, "Zn60–O126": 1.99, "O124–Al155": 1.89, "Al170–O222": 2.14, "Al187–O249": 1.86, "O243–N271": 1.24, "O258–N271": 1.23}, "broken_bonds_angstrom": {"Ga4–O127": 3.26, "Ga13–O258": 3.41, "Ga16–O238": 3.1, "Ga17–O243": 2.86, "In21–O67": 2.85, "In23–O258": 3.06, "In25–O117": 2.61, "In26–O198": 3.3, "In27–O116": 2.55, "In30–O140": 3.82, "In33–O243": 3.96, "In39–O72": 3.21, "Zn48–O247": 3.11, "Zn50–O75": 3.59, "Zn50–O243": 2.55, "Zn50–O258": 2.7, "Zn56–O75": 3.62, "Zn57–O140": 3.95, "Zn58–O243": 4.25, "Zn60–O68": 3.59, "Zn60–O129": 3.52, "O88–Al155": 3.39, "O97–Al187": 2.69, "Al159–O249": 2.37, "Al165–O222": 2.76}}]}}, {"charge": "+4", "formation_energy_eV": {"HSE06": -3.09, "HISS": -5.02, "r²SCAN": 0.76}, "in_HSE06": {"net_spin_moment_mu_B": 1, "atoms": [{"atom": "N271", "bonds_angstrom": {"O258": 1.334, "O243": 1.336, "Zn50": 2.12}, "bond_angles_degrees": [92.4, 107.9, 119.9], "iao_charge": -0.01}, {"atom": "Ga4", "bonds_angstrom": {"O198": 1.844, "O87": 1.903, "O227": 1.963, "O247": 2.017, "O232": 2.032}, "iao_charge": 1.01, "iao_charge_in_the_clean_stack": 1.01}, {"atom": "O127", "bonds_angstrom": {"Zn54": 1.922, "In23": 2.132, "Zn57": 2.28, "In30": 2.302}, "bond_angles_degrees": [88.1, 91.0, 115.2, 116.2, 116.4, 125.0], "iao_charge": -1.05, "iao_charge_in_the_clean_stack": -1.05}, {"atom": "Ga13", "bonds_angstrom": {"O140": 1.829, "O245": 1.833, "O129": 1.854, "O85": 1.887}, "bond_angles_degrees": [98.0, 98.4, 99.0, 102.8, 117.0, 133.5], "iao_charge": 1.05, "iao_charge_in_the_clean_stack": 1.02}, {"atom": "O258", "bonds_angstrom": {"N271": 1.334, "In23": 2.215}, "bond_angles_degrees": [97.6], "iao_charge": -0.47, "iao_charge_in_the_clean_stack": -0.93}, {"atom": "Ga16", "bonds_angstrom": {"O116": 1.871, "O232": 1.895, "O88": 1.934, "O126": 1.944, "O198": 2.238}, "iao_charge": 1.04, "iao_charge_in_the_clean_stack": 1.06}, {"atom": "O238", "bonds_angstrom": {"Ga19": 1.828, "Zn58": 1.956, "Ga17": 1.997}, "bond_angles_degrees": [101.2, 102.6, 120.5], "iao_charge": -0.93, "iao_charge_in_the_clean_stack": -0.86}, {"atom": "In21", "bonds_angstrom": {"O110": 2.072, "O265": 2.102, "O203": 2.162, "O237": 2.2, "O72": 2.226}, "iao_charge": 1.2, "iao_charge_in_the_clean_stack": 1.21}], "new_bonds_angstrom": {"Ga4–O247": 2.02, "Ga13–O140": 1.83, "Ga16–O88": 1.93, "Ga16–O198": 2.24, "Ga17–O75": 1.89, "Ga19–O116": 2.09, "In21–O72": 2.23, "In23–O243": 2.26, "In26–O87": 2.36, "In30–O127": 2.3, "In39–O117": 2.22, "Zn48–O67": 2.01, "Zn49–O88": 2.21, "Zn50–O110": 2.08, "Zn50–N271": 2.12, "Zn56–O224": 2.12, "Zn57–O247": 2.04, "Zn58–O257": 2.06, "Zn60–O64": 2.04, "Zn60–O126": 2.01, "O124–Al155": 1.93, "Al187–O249": 1.9, "O243–N271": 1.34, "O258–N271": 1.33}, "broken_bonds_angstrom": {"Ga4–O127": 3.23, "Ga13–O258": 2.83, "Ga16–O238": 2.81, "In21–O67": 2.87, "In26–O198": 3.29, "In30–O140": 3.7, "In33–O243": 3.77, "In39–O72": 3.28, "Zn48–O247": 3.16, "Zn50–O75": 3.76, "Zn50–O243": 3.02, "Zn50–O258": 2.55, "Zn56–O75": 3.69, "Zn57–O140": 3.76, "Zn58–O243": 2.93, "Zn60–O68": 3.65, "Zn60–O129": 3.53, "O88–Al155": 3.46, "O97–Al187": 2.58, "Al159–O249": 2.32}, "largest_move_of_a_host_atom_angstrom": {"within 5 Å": 1.88, "beyond": 1.01}, "hirshfeld_spins": {"N271": 0.5, "O258": 0.22, "O243": 0.15}, "hyperfine_couplings_MHz": [{"atom": "N271", "isotope": "N-14", "isotropic": 36.9, "principal_values": [0.6, 2.4, 107.9]}, {"atom": "O258", "isotope": "O-17", "isotropic": -23.6, "principal_values": [-104.4, 14.9, 18.8]}, {"atom": "O243", "isotope": "O-17", "isotropic": -13.8, "principal_values": [-64.8, 10.7, 12.7]}, {"atom": "Zn50", "isotope": "Zn-67", "isotropic": 23.5, "principal_values": [18.3, 21.2, 31.1]}], "localised_orbitals": [{"eV": 0.85, "spin": "up", "filling": 1.0, "share_on_the_near_atoms": 0.97, "largest_shares": {"N271": 0.41, "O258": 0.23, "O243": 0.19}}, {"eV": 3.99, "spin": "down", "filling": 0.0, "share_on_the_near_atoms": 0.74, "largest_shares": {"N271": 0.33, "O258": 0.15, "O243": 0.1, "Zn50": 0.06}}], "included_correction_for_periodic_images_eV": 1.12, "near_atoms_angstrom": {"O140": [-0.84, -0.09, 0.59], "Zn60": [-0.19, -1.52, -0.55], "O243": [0.89, 1.8, -0.48], "Ga13": [0.19, -0.01, 2.1], "In23": [-1.36, 1.7, -0.31], "Ga17": [2.05, 0.39, -1.27], "O64": [1.83, -1.44, -0.83], "N271": [1.09, 2.31, 0.73], "O238": [0.55, 0.65, -2.56], "O245": [1.94, -0.53, 1.94], "O258": [-0.1, 2.67, 1.23], "O263": [0.22, -3.09, 0.6], "O126": [-1.15, -1.93, -2.26], "O232": [-2.54, 0.56, -1.86], "O129": [-0.46, -1.5, 2.97], "O85": [0.24, 1.17, 3.57], "Ga16": [-1.91, -0.48, -3.31], "O227": [-1.47, 2.91, -2.08], "O127": [-3.32, 2.15, 0.41], "Zn58": [0.1, 2.43, -3.23], "Ga19": [1.21, -0.18, -4.05], "Zn57": [-4.23, 0.54, -0.91], "In30": [-3.99, 0.93, 2.24], "Zn50": [1.87, 4.27, 0.94], "Ga4": [-3.17, 2.24, -2.81], "O116": [-0.74, -0.3, -4.77], "O198": [-2.86, 1.27, -4.34], "O203": [4.18, -3.26, -0.81], "O88": [-3.36, -1.45, -4.15], "Zn54": [-3.83, 4.01, 0.4], "O110": [2.87, -4.92, 1.17], "O247": [-5.06, 1.88, -2.21], "O87": [-3.48, 4.05, -3.33], "O237": [4.96, 3.8, 0.86], "In21": [4.68, -5.12, 0.17], "O72": [-5.0, -4.56, 1.87], "O265": [-4.67, 5.24, -0.96]}}}, {"charge": "+3", "formation_energy_eV": {"HSE06": -0.7, "HISS": -2.13, "r²SCAN": 2.11}, "in_HSE06": {"net_spin_moment_mu_B": 2, "atoms": [{"atom": "N271", "bonds_angstrom": {"O258": 1.218, "Zn50": 2.091, "In23": 2.231}, "bond_angles_degrees": [110.8, 111.5, 119.7], "iao_charge": -0.29}, {"atom": "O258", "bonds_angstrom": {"N271": 1.218}, "iao_charge": -0.19, "iao_charge_in_the_clean_stack": -0.93}, {"atom": "Ga13", "bonds_angstrom": {"O245": 1.838, "O129": 1.846, "O140": 1.854, "O85": 1.896}, "bond_angles_degrees": [96.4, 97.9, 98.7, 99.1, 116.8, 138.5], "iao_charge": 1.05, "iao_charge_in_the_clean_stack": 1.02}, {"atom": "Ga16", "bonds_angstrom": {"O232": 1.833, "O126": 1.839, "O116": 1.849, "O88": 1.873}, "bond_angles_degrees": [99.4, 103.1, 106.1, 111.5, 116.6, 119.0], "iao_charge": 1.04, "iao_charge_in_the_clean_stack": 1.06}, {"atom": "O238", "bonds_angstrom": {"Ga17": 1.892, "Ga19": 1.922, "Zn58": 2.066, "In23": 2.489}, "bond_angles_degrees": [83.8, 89.6, 96.2, 97.8, 107.4, 154.8], "iao_charge": -0.88, "iao_charge_in_the_clean_stack": -0.86}, {"atom": "In22", "bonds_angstrom": {"O231": 2.039, "O203": 2.143, "O77": 2.191, "O131": 2.198, "O64": 2.209}, "iao_charge": 1.25, "iao_charge_in_the_clean_stack": 1.23}, {"atom": "O65", "bonds_angstrom": {"Ga19": 1.845, "Zn46": 1.996, "In35": 2.252}, "bond_angles_degrees": [103.2, 116.4, 139.1], "iao_charge": -0.96, "iao_charge_in_the_clean_stack": -0.95}, {"atom": "In23", "bonds_angstrom": {"O140": 2.033, "O227": 2.111, "O232": 2.124, "O127": 2.223, "N271": 2.231, "O238": 2.489}, "iao_charge": 1.17, "iao_charge_in_the_clean_stack": 1.16}], "new_bonds_angstrom": {"Ga13–O140": 1.85, "Ga16–O88": 1.87, "Ga19–O116": 2.04, "In21–O72": 2.35, "In23–O232": 2.12, "In23–O238": 2.49, "In23–N271": 2.23, "In39–O117": 2.26, "Zn50–N271": 2.09, "Zn52–O265": 2.11, "Zn57–O247": 2.1, "Zn60–O126": 1.95, "O124–Al155": 1.98, "Al187–O249": 1.93, "O258–N271": 1.22}, "broken_bonds_angstrom": {"Ga13–O258": 3.39, "Ga16–O238": 2.78, "In22–O65": 2.74, "In23–O258": 2.9, "In25–O117": 2.53, "In30–O140": 3.75, "In36–O242": 2.71, "In39–O72": 3.09, "Zn50–O258": 2.78, "Zn52–O126": 2.58, "Zn57–O140": 4.04, "Zn60–O129": 3.34, "O88–Al155": 3.28, "O97–Al187": 2.44}, "largest_move_of_a_host_atom_angstrom": {"within 5 Å": 1.86, "beyond": 0.8}, "hirshfeld_spins": {"N271": 0.85, "O258": 0.76}, "hyperfine_couplings_MHz": [{"atom": "In23", "isotope": "In-115", "isotropic": 221.0, "principal_values": [202.9, 205.8, 254.4]}, {"atom": "O258", "isotope": "O-17", "isotropic": -35.0, "principal_values": [-77.2, -65.9, 38.1]}, {"atom": "N271", "isotope": "N-14", "isotropic": 15.3, "principal_values": [-11.5, 23.9, 33.5]}, {"atom": "Zn50", "isotope": "Zn-67", "isotropic": 19.3, "principal_values": [15.2, 16.3, 26.5]}], "localised_orbitals": [{"eV": -0.23, "spin": "up", "filling": 1.0, "share_on_the_near_atoms": 0.86, "largest_shares": {"N271": 0.36, "O258": 0.27}}, {"eV": 0.09, "spin": "up", "filling": 1.0, "share_on_the_near_atoms": 0.94, "largest_shares": {"N271": 0.45, "O258": 0.31}}, {"eV": 2.99, "spin": "down", "filling": 0.0, "share_on_the_near_atoms": 0.86, "largest_shares": {"O258": 0.3, "N271": 0.29, "In23": 0.09, "Zn50": 0.05}}, {"eV": 3.74, "spin": "down", "filling": 0.0, "share_on_the_near_atoms": 0.71, "largest_shares": {"N271": 0.3, "O258": 0.22}}], "included_correction_for_periodic_images_eV": 0.74, "near_atoms_angstrom": {"O140": [-0.89, -0.18, 0.48], "In23": [-1.25, 1.37, -0.79], "Ga13": [0.09, 0.0, 2.04], "Zn60": [-1.05, -1.93, -0.3], "O238": [0.43, 0.41, -2.36], "Ga17": [2.03, 0.16, -1.39], "N271": [-0.24, 2.35, 0.94], "O245": [1.85, -0.51, 1.99], "O64": [2.52, -1.38, -0.62], "O263": [0.17, -3.07, 0.68], "O243": [2.21, 1.96, -1.12], "O126": [-1.22, -2.05, -2.25], "O129": [-0.57, -1.45, 2.97], "O232": [-2.59, 0.55, -2.21], "Zn50": [1.7, 3.1, 0.73], "O258": [-0.98, 3.17, 1.46], "Zn58": [0.94, 2.39, -2.66], "O85": [0.18, 1.18, 3.53], "O227": [-0.92, 2.82, -2.29], "Ga16": [-1.91, -0.73, -3.33], "O127": [-3.16, 2.5, -0.81], "O131": [2.89, -0.34, -2.97], "Ga19": [1.05, -0.23, -4.06], "In35": [0.13, -3.46, -3.13], "In22": [3.33, -2.41, -2.39], "O116": [-0.87, -0.21, -4.77], "O231": [1.93, -3.88, -2.2], "O65": [1.4, -2.02, -4.3], "O88": [-3.42, -1.33, -4.26], "O203": [4.73, -3.21, -0.98], "Zn46": [2.65, -2.04, -5.86], "O77": [4.71, -2.74, -4.06]}}, "change of HSE06's formation energy in a cell of twice the area, eV": -0.51, "higher_forms_without_the_electronic_search": {"r²SCAN": [{"eV_higher": 0.37, "net_spin_moment_mu_B": 0, "new_bonds_angstrom": {"Ga13–O140": 1.84, "Ga16–O88": 1.88, "Ga19–O116": 2.04, "In23–O232": 2.13, "In23–O238": 2.48, "In23–N271": 2.18, "In39–O117": 2.26, "Zn50–N271": 2.02, "Zn52–O265": 2.17, "Zn57–O247": 2.11, "Zn60–O126": 1.97, "O124–Al155": 1.98, "Al187–O249": 1.93, "O258–N271": 1.22}, "broken_bonds_angstrom": {"Ga13–O258": 3.32, "Ga16–O238": 2.75, "In23–O258": 2.92, "In25–O117": 2.55, "In30–O140": 3.69, "In36–O242": 2.59, "In39–O72": 3.04, "Zn50–O258": 2.83, "Zn52–O126": 2.43, "Zn57–O140": 4.09, "Zn60–O129": 3.31, "O88–Al155": 3.28, "O97–Al187": 2.46}}, {"eV_higher": 1.13, "net_spin_moment_mu_B": 0, "new_bonds_angstrom": {"Ga13–N271": 2.0, "Ga16–O88": 1.87, "Ga19–O116": 2.04, "In23–O232": 2.11, "In23–O238": 2.39, "In23–N271": 2.2, "Zn57–O247": 2.12, "O124–Al155": 2.01, "Al187–O249": 1.92, "O258–N271": 1.23}, "broken_bonds_angstrom": {"Ga13–O258": 2.72, "Ga16–O238": 2.83, "In23–O258": 2.91, "Zn50–O258": 2.48, "Zn57–O140": 3.16, "O88–Al155": 3.14, "O97–Al187": 2.51}}, {"eV_higher": 1.18, "net_spin_moment_mu_B": 0, "new_bonds_angstrom": {"Ga13–N271": 2.0, "Ga16–O88": 1.87, "Ga19–O116": 2.04, "In23–O232": 2.11, "In23–O238": 2.36, "In23–N271": 2.2, "In25–O204": 2.46, "In39–O117": 2.2, "Zn57–O247": 2.13, "O124–Al155": 2.0, "Al187–O249": 1.93, "O258–N271": 1.23}, "broken_bonds_angstrom": {"Ga13–O258": 2.73, "Ga16–O238": 2.84, "In23–O258": 2.93, "In25–O117": 2.74, "In39–O72": 2.96, "Zn50–O258": 2.52, "Zn57–O140": 3.18, "O88–Al155": 3.15, "O97–Al187": 2.49}}, {"eV_higher": 1.26, "net_spin_moment_mu_B": 0, "new_bonds_angstrom": {"Ga13–O140": 2.11, "Ga16–O88": 1.88, "Ga17–N271": 1.96, "Ga19–O116": 1.97, "In39–O117": 2.24, "Zn52–O265": 2.2, "Zn57–O247": 2.08, "Zn60–O126": 2.07, "O124–Al155": 1.94, "Al187–O249": 1.92, "O238–N271": 1.26}, "broken_bonds_angstrom": {"Ga16–O238": 2.41, "Ga17–O238": 2.54, "In25–O117": 2.51, "In27–O116": 2.7, "In39–O72": 3.14, "Zn57–O140": 3.61, "Zn58–O238": 2.54, "Zn60–O129": 3.16, "O88–Al155": 3.29, "O97–Al187": 2.48}}]}}, {"charge": "+2", "formation_energy_eV": {"HSE06": 1.3, "HISS": 0.56, "r²SCAN": 3.08}, "in_HSE06": {"net_spin_moment_mu_B": 1, "atoms": [{"atom": "N271", "bonds_angstrom": {"O238": 1.342, "Ga17": 1.923, "In23": 2.381}, "bond_angles_degrees": [99.5, 103.5, 126.8], "iao_charge": -0.36}, {"atom": "Ga17", "bonds_angstrom": {"O64": 1.801, "O243": 1.822, "O131": 1.917, "N271": 1.923}, "bond_angles_degrees": [88.8, 98.0, 99.2, 101.1, 118.8, 140.2], "iao_charge": 0.99, "iao_charge_in_the_clean_stack": 1.06}, {"atom": "O238", "bonds_angstrom": {"N271": 1.342, "Ga19": 1.948, "Ga16": 2.225}, "bond_angles_degrees": [99.7, 112.1, 128.5], "iao_charge": -0.41, "iao_charge_in_the_clean_stack": -0.86}, {"atom": "In22", "bonds_angstrom": {"O231": 2.049, "O203": 2.128, "O77": 2.187, "O64": 2.225, "O131": 2.243}, "iao_charge": 1.24, "iao_charge_in_the_clean_stack": 1.23}, {"atom": "O65", "bonds_angstrom": {"Ga19": 1.829, "Zn46": 1.997, "In35": 2.311}, "bond_angles_degrees": [101.1, 114.9, 143.2], "iao_charge": -0.96, "iao_charge_in_the_clean_stack": -0.95}, {"atom": "In36", "bonds_angstrom": {"O75": 2.098, "O206": 2.162, "O261": 2.165, "O245": 2.179, "O70": 2.216}, "iao_charge": 1.17, "iao_charge_in_the_clean_stack": 1.18}, {"atom": "O242", "bonds_angstrom": {"Zn57": 1.948, "In37": 2.107, "In30": 2.127}, "bond_angles_degrees": [98.3, 114.4, 120.8], "iao_charge": -0.95, "iao_charge_in_the_clean_stack": -0.94}, {"atom": "In39", "bonds_angstrom": {"O218": 2.053, "O102": 2.068, "O70": 2.127, "O261": 2.239, "O117": 2.265}, "iao_charge": 1.25, "iao_charge_in_the_clean_stack": 1.25}], "new_bonds_angstrom": {"Ga13–O140": 2.08, "Ga16–O88": 1.91, "Ga17–N271": 1.92, "Ga19–O116": 2.2, "In21–O72": 2.32, "In23–N271": 2.38, "In39–O117": 2.26, "Zn52–O265": 2.26, "Zn57–O247": 2.1, "Zn60–O126": 2.09, "O124–Al155": 2.0, "Al187–O249": 1.93, "O238–N271": 1.34}, "broken_bonds_angstrom": {"Ga17–O238": 2.59, "In22–O65": 2.78, "In36–O242": 2.56, "In39–O72": 3.18, "Zn57–O140": 3.62, "Zn58–O238": 2.5, "Zn60–O129": 3.27, "O88–Al155": 3.29, "O97–Al187": 2.46}, "largest_move_of_a_host_atom_angstrom": {"within 5 Å": 1.06, "beyond": 0.75}, "hirshfeld_spins": {"N271": 0.6, "O238": 0.23}, "hyperfine_couplings_MHz": [{"atom": "O238", "isotope": "O-17", "isotropic": -26.3, "principal_values": [-108.2, 13.0, 16.2]}, {"atom": "N271", "isotope": "N-14", "isotropic": 31.0, "principal_values": [-6.5, -3.8, 103.3]}, {"atom": "Ga17", "isotope": "Ga-69", "isotropic": -92.9, "principal_values": [-97.0, -93.7, -87.9]}, {"atom": "In23", "isotope": "In-115", "isotropic": -49.8, "principal_values": [-57.6, -55.4, -36.4]}], "localised_orbitals": [{"eV": -0.4, "spin": "up", "filling": 1.0, "share_on_the_near_atoms": 0.64, "largest_shares": {"N271": 0.29, "O238": 0.16, "O258": 0.05}}, {"eV": -0.15, "spin": "down", "filling": 1.0, "share_on_the_near_atoms": 0.59, "largest_shares": {"N271": 0.24, "O238": 0.12, "O130": 0.07, "O246": 0.05}}, {"eV": 3.01, "spin": "down", "filling": 0.0, "share_on_the_near_atoms": 0.66, "largest_shares": {"N271": 0.36, "O238": 0.12}}], "included_correction_for_periodic_images_eV": 0.34, "near_atoms_angstrom": {"N271": [0.23, 0.0, -1.29], "O140": [-1.76, -0.09, 0.97], "Ga13": [0.01, 0.25, 2.01], "O258": [0.07, 1.83, 0.98], "In23": [-1.4, 1.49, -0.39], "Zn60": [-1.27, -1.66, -0.16], "Ga17": [2.14, 0.13, -1.11], "O238": [0.02, 0.21, -2.6], "O245": [1.83, -0.44, 1.86], "O263": [0.13, -2.89, 0.61], "O243": [2.27, 1.95, -1.21], "O129": [-0.44, -1.34, 2.99], "O126": [-1.4, -2.08, -2.2], "O64": [3.05, -1.29, -0.49], "O232": [-2.65, 0.57, -2.13], "Zn50": [1.57, 3.01, 0.78], "Ga16": [-1.91, -0.65, -3.3], "O131": [2.71, -0.32, -2.88], "O75": [3.42, 2.1, 1.12], "Ga19": [1.16, -0.29, -4.1], "In36": [3.9, 0.24, 1.97], "In30": [-3.76, 0.57, 2.21], "In35": [0.06, -3.44, -3.07], "Zn57": [-4.45, 0.87, -1.26], "O231": [1.88, -3.79, -2.1], "In22": [3.37, -2.41, -2.39], "O65": [1.42, -2.08, -4.34], "O242": [-5.0, 0.26, 0.51], "O261": [4.44, -1.84, 1.77], "O218": [-4.01, -1.35, 2.92], "O70": [3.76, -0.6, 4.01], "In37": [-5.33, -1.77, 0.04], "O203": [4.81, -3.28, -1.09], "O206": [5.37, 1.44, 3.01], "O77": [4.68, -2.74, -4.1], "Zn46": [2.68, -2.08, -5.89], "In39": [5.29, -2.06, 3.83], "O117": [-5.1, -1.26, 5.86], "O102": [-5.41, -3.93, 4.66]}}, "change of HSE06's formation energy in a cell of twice the area, eV": 0.06, "higher_forms_without_the_electronic_search": {"r²SCAN": [{"eV_higher": 0.04, "net_spin_moment_mu_B": 1, "new_bonds_angstrom": {"Ga6–O258": 2.11, "Ga13–O140": 1.91, "Ga13–N271": 2.09, "Ga16–O88": 1.9, "Ga19–O116": 2.06, "In23–O232": 2.2, "In23–N271": 2.14, "In39–O117": 2.27, "Zn50–N271": 2.06, "Zn52–O265": 2.14, "Zn57–O247": 2.12, "Zn60–O126": 1.98, "O124–Al155": 1.98, "Al187–O249": 1.93, "O258–N271": 1.33}, "broken_bonds_angstrom": {"Ga13–O258": 2.93, "Ga16–O238": 2.71, "In23–O258": 2.96, "In30–O140": 3.46, "In36–O242": 2.62, "In39–O72": 3.07, "Zn50–O258": 2.52, "Zn52–O126": 2.48, "Zn57–O140": 3.83, "Zn60–O129": 3.31, "O88–Al155": 3.31, "O97–Al187": 2.46}}, {"eV_higher": 0.38, "net_spin_moment_mu_B": 1, "new_bonds_angstrom": {"Ga6–O258": 2.22, "Ga13–N271": 1.95, "Ga16–O88": 1.9, "Ga19–O116": 2.06, "In23–O232": 2.18, "In23–N271": 2.15, "In25–O204": 2.5, "In39–O117": 2.24, "Zn50–N271": 2.21, "Zn57–O247": 2.16, "O124–Al155": 2.01, "Al187–O249": 1.93, "O258–N271": 1.34}, "broken_bonds_angstrom": {"Ga13–O258": 2.73, "Ga16–O238": 2.74, "In23–O258": 2.85, "In25–O117": 2.62, "In39–O72": 3.0, "Zn50–O258": 2.41, "Zn57–O140": 2.93, "O88–Al155": 3.2, "O97–Al187": 2.49}}, {"eV_higher": 0.6, "net_spin_moment_mu_B": 1, "new_bonds_angstrom": {"Ga13–N271": 1.91, "Ga17–N271": 2.1, "In23–O232": 2.21, "Zn57–O247": 2.09, "O258–N271": 1.38}, "broken_bonds_angstrom": {"Ga13–O258": 2.59, "Zn57–O140": 3.1}}]}}, {"charge": "+1", "formation_energy_eV": {"HSE06": 3.08, "HISS": 2.64, "r²SCAN": 4.12}, "in_HSE06": {"net_spin_moment_mu_B": 0, "atoms": [{"atom": "N271", "bonds_angstrom": {"O238": 1.477, "Ga17": 1.903, "Zn60": 1.938, "In23": 2.258}, "bond_angles_degrees": [99.0, 100.4, 105.0, 111.6, 113.5, 126.7], "iao_charge": -0.74}, {"atom": "Ga17", "bonds_angstrom": {"O64": 1.81, "O243": 1.818, "N271": 1.903, "O131": 1.934}, "bond_angles_degrees": [87.2, 99.0, 99.9, 105.3, 115.2, 141.9], "iao_charge": 0.96, "iao_charge_in_the_clean_stack": 1.06}, {"atom": "O238", "bonds_angstrom": {"N271": 1.477, "Ga19": 1.904, "Ga16": 2.214, "Zn58": 2.255}, "bond_angles_degrees": [94.4, 94.5, 102.2, 108.6, 126.2, 134.0], "iao_charge": -0.55, "iao_charge_in_the_clean_stack": -0.86}, {"atom": "In22", "bonds_angstrom": {"O231": 2.053, "O203": 2.087, "O77": 2.205, "O131": 2.217, "O64": 2.274}, "iao_charge": 1.24, "iao_charge_in_the_clean_stack": 1.23}, {"atom": "O65", "bonds_angstrom": {"Ga19": 1.827, "Zn46": 1.99, "In35": 2.263}, "bond_angles_degrees": [101.1, 117.9, 140.0], "iao_charge": -0.96, "iao_charge_in_the_clean_stack": -0.95}, {"atom": "In39", "bonds_angstrom": {"O218": 2.024, "O102": 2.055, "O70": 2.098, "O261": 2.205, "O117": 2.344}, "iao_charge": 1.24, "iao_charge_in_the_clean_stack": 1.25}, {"atom": "O72", "bonds_angstrom": {"Ga1": 1.836, "Ga2": 1.852, "In21": 2.365}, "bond_angles_degrees": [109.6, 118.9, 119.3], "iao_charge": -0.8, "iao_charge_in_the_clean_stack": -0.8}, {"atom": "Zn60", "bonds_angstrom": {"O263": 1.886, "N271": 1.938, "O126": 1.983}, "bond_angles_degrees": [94.9, 127.2, 131.0], "iao_charge": 1.47, "iao_charge_in_the_clean_stack": 1.52}], "new_bonds_angstrom": {"Ga16–O88": 1.94, "Ga17–N271": 1.9, "In21–O72": 2.37, "In23–N271": 2.26, "In39–O117": 2.34, "Zn60–O126": 1.98, "Zn60–N271": 1.94, "O124–Al155": 2.09, "Al187–O249": 2.0, "O238–N271": 1.48}, "broken_bonds_angstrom": {"Ga17–O238": 2.58, "In22–O65": 2.76, "In39–O72": 3.15, "Zn60–O68": 3.3, "Zn60–O129": 3.32, "Zn60–O140": 3.28, "O88–Al155": 3.23, "O97–Al187": 2.3}, "largest_move_of_a_host_atom_angstrom": {"within 5 Å": 1.61, "beyond": 0.73}, "localised_orbitals": [{"eV": 0.17, "spin": "both", "filling": 1.0, "share_on_the_near_atoms": 0.87, "largest_shares": {"N271": 0.39, "O238": 0.17, "Zn60": 0.07}}], "included_correction_for_periodic_images_eV": 0.06, "near_atoms_angstrom": {"N271": [0.21, 0.02, -1.25], "Zn60": [-0.42, -1.73, -0.7], "In23": [-1.32, 1.47, -0.44], "O258": [0.04, 1.77, 1.1], "Ga13": [0.29, 0.34, 2.19], "Ga17": [2.1, 0.16, -1.11], "O238": [0.07, 0.26, -2.7], "O140": [-2.64, 0.29, 0.61], "O245": [1.96, -0.43, 2.04], "O129": [-0.65, -1.2, 2.57], "O263": [0.29, -2.97, 0.54], "O243": [2.26, 1.97, -1.23], "O64": [2.94, -1.3, -0.45], "Zn50": [1.55, 2.99, 0.77], "O126": [-1.31, -2.15, -2.42], "O232": [-2.62, 0.57, -2.24], "Zn58": [0.88, 2.36, -2.6], "Ga16": [-1.85, -0.62, -3.39], "O131": [2.79, -0.35, -2.84], "Ga19": [1.28, -0.3, -4.06], "In22": [3.34, -2.45, -2.37], "In35": [0.13, -3.52, -3.25], "O231": [1.87, -3.86, -2.17], "O65": [1.48, -2.09, -4.38], "O261": [4.42, -1.92, 1.84], "O218": [-4.11, -1.13, 2.97], "Ga1": [-3.3, -4.01, 1.32], "O70": [3.87, -0.59, 4.06], "O203": [4.66, -3.31, -1.01], "O77": [4.7, -2.75, -4.08], "Zn46": [2.71, -2.07, -5.93], "In39": [5.33, -2.08, 3.84], "In21": [4.7, -5.12, 0.05], "O72": [-4.98, -4.46, 1.9], "O117": [-5.06, -1.26, 5.95], "O102": [-5.42, -3.93, 4.71], "Ga2": [-5.18, -5.36, 3.5]}}, "change of HSE06's formation energy in a cell of twice the area, eV": 0.14, "higher_forms_without_the_electronic_search": {"HSE06": [{"eV_higher": 0.06, "net_spin_moment_mu_B": 0, "new_bonds_angstrom": {"Ga16–O88": 1.95, "Ga17–N271": 1.89, "In21–O72": 2.39, "In23–N271": 2.23, "In39–O117": 2.39, "Zn60–O126": 2.09, "Zn60–N271": 2.05, "O124–Al155": 2.08, "Al187–O249": 2.03, "O238–N271": 1.49}, "broken_bonds_angstrom": {"Ga17–O238": 2.57, "In39–O72": 3.09, "Zn60–O68": 2.84, "Zn60–O129": 3.08, "O88–Al155": 3.21}}], "r²SCAN": [{"eV_higher": 0.11, "net_spin_moment_mu_B": 0, "new_bonds_angstrom": {"Ga13–N271": 1.96, "Ga17–N271": 1.98, "In23–N271": 2.19, "O258–N271": 1.67}, "broken_bonds_angstrom": {"Zn57–O140": 2.44}}, {"eV_higher": 0.37, "net_spin_moment_mu_B": 2, "new_bonds_angstrom": {"Ga17–N271": 1.99, "In23–N271": 2.5, "In39–O117": 2.34, "Zn60–N271": 2.08}, "broken_bonds_angstrom": {"In39–O72": 3.07}}, {"eV_higher": 0.56, "net_spin_moment_mu_B": 0, "new_bonds_angstrom": {"Ga6–O258": 2.0, "Ga13–N271": 1.91, "Ga16–O88": 1.92, "Ga19–O116": 2.09, "In23–N271": 2.1, "In39–O117": 2.27, "Zn50–N271": 1.98, "Zn57–O247": 2.22, "O124–Al155": 2.02, "Al187–O249": 1.94, "O258–N271": 1.51}, "broken_bonds_angstrom": {"Ga13–O258": 2.74, "Ga16–O238": 2.67, "In23–O258": 2.69, "In25–O117": 2.51, "In39–O72": 3.02, "Zn50–O258": 2.51, "Zn57–O140": 2.73, "O88–Al155": 3.24, "O97–Al187": 2.48}}]}}, {"charge": "0", "formation_energy_eV": {"HSE06": 4.83, "HISS": 4.99, "r²SCAN": 4.75}, "in_HSE06": {"net_spin_moment_mu_B": 1, "atoms": [{"atom": "N271", "bonds_angstrom": {"Ga17": 1.937, "Ga13": 2.003, "Zn60": 2.095, "In23": 2.198}, "bond_angles_degrees": [86.3, 93.5, 97.0, 113.0, 115.9, 141.4], "iao_charge": -0.83}], "new_bonds_angstrom": {"Ga13–N271": 2.0, "Ga17–N271": 1.94, "In23–N271": 2.2, "Zn60–N271": 2.09}, "largest_move_of_a_host_atom_angstrom": {"within 5 Å": 0.17, "beyond": 0.06}, "hirshfeld_spins": {"N271": 0.6, "O258": 0.24}, "hyperfine_couplings_MHz": [{"atom": "O258", "isotope": "O-17", "isotropic": -29.8, "principal_values": [-118.3, 14.1, 14.7]}, {"atom": "Ga17", "isotope": "Ga-69", "isotropic": -88.5, "principal_values": [-93.0, -90.1, -82.5]}, {"atom": "N271", "isotope": "N-14", "isotropic": 18.1, "principal_values": [-15.2, -14.5, 84.0]}, {"atom": "O263", "isotope": "O-17", "isotropic": -12.7, "principal_values": [-22.0, -8.1, -8.0]}], "localised_orbitals": [{"eV": 0.23, "spin": "down", "filling": 1.0, "share_on_the_near_atoms": 0.77, "largest_shares": {"N271": 0.38, "O140": 0.1}}, {"eV": 2.91, "spin": "down", "filling": 0.0, "share_on_the_near_atoms": 0.89, "largest_shares": {"N271": 0.47, "O258": 0.21}}], "included_correction_for_periodic_images_eV": 0.0, "near_atoms_angstrom": {"N271": [0.0, 0.0, 0.0], "Ga17": [1.58, 0.12, -1.11], "Ga13": [0.28, 0.33, 1.96], "Zn60": [-1.49, -1.35, 0.58], "In23": [-1.42, 1.64, -0.35], "O258": [-0.16, 2.08, 1.25], "O238": [0.45, 0.37, -2.76], "O140": [-2.76, 0.22, 0.57], "O245": [1.95, -0.47, 2.11], "O64": [2.46, -1.42, -0.67], "O129": [-0.84, -1.19, 2.57], "O263": [-0.01, -2.9, 0.69], "O243": [2.05, 1.93, -1.13], "O126": [-1.25, -1.96, -2.52], "O232": [-2.52, 0.7, -2.26], "Ga16": [-1.31, -0.28, -3.2], "Zn50": [1.46, 3.07, 0.73]}}, "change of HSE06's formation energy in a cell of twice the area, eV": -0.01}, {"charge": "−1", "formation_energy_eV": {"HSE06": 5.92, "HISS": 6.38, "r²SCAN": 5.18}, "in_HSE06": {"net_spin_moment_mu_B": 0, "atoms": [{"atom": "N271", "bonds_angstrom": {"Ga13": 1.885, "Ga17": 1.967, "Zn60": 1.974, "In23": 2.122}, "bond_angles_degrees": [85.8, 100.0, 105.6, 116.5, 122.3, 124.6], "iao_charge": -1.09}, {"atom": "Ga6", "bonds_angstrom": {"O224": 1.832, "O258": 1.87, "O103": 1.886, "O85": 1.897}, "bond_angles_degrees": [100.9, 102.2, 108.6, 111.8, 114.2, 119.3], "iao_charge": 1.06, "iao_charge_in_the_clean_stack": 1.07}, {"atom": "O266", "bonds_angstrom": {"Ga3": 1.958, "Zn47": 1.993, "Ga14": 2.006, "Zn59": 2.035}, "bond_angles_degrees": [91.2, 91.5, 96.5, 116.5, 122.2, 136.3], "iao_charge": -1.02, "iao_charge_in_the_clean_stack": -1.01}, {"atom": "Ga13", "bonds_angstrom": {"O245": 1.842, "O129": 1.851, "N271": 1.885, "O85": 1.886}, "bond_angles_degrees": [96.2, 101.2, 102.2, 103.7, 116.0, 133.1], "iao_charge": 0.96, "iao_charge_in_the_clean_stack": 1.02}, {"atom": "O258", "bonds_angstrom": {"Ga6": 1.87, "Zn50": 1.968, "In23": 2.162}, "bond_angles_degrees": [101.3, 102.2, 135.5], "iao_charge": -0.94, "iao_charge_in_the_clean_stack": -0.93}, {"atom": "In30", "bonds_angstrom": {"O78": 2.012, "O140": 2.027, "O218": 2.069, "O206": 2.071}, "bond_angles_degrees": [96.3, 97.4, 100.6, 115.6, 119.9, 125.8], "iao_charge": 1.19, "iao_charge_in_the_clean_stack": 1.18}, {"atom": "O242", "bonds_angstrom": {"Zn57": 1.967, "In36": 2.186, "In37": 2.246, "In33": 2.36}, "bond_angles_degrees": [87.7, 94.0, 95.6, 98.2, 141.9, 155.3], "iao_charge": -0.96, "iao_charge_in_the_clean_stack": -0.94}, {"atom": "Zn50", "bonds_angstrom": {"O195": 1.966, "O258": 1.968, "O75": 1.985, "O243": 2.038}, "bond_angles_degrees": [81.3, 89.6, 92.8, 125.0, 131.1, 138.3], "iao_charge": 1.52, "iao_charge_in_the_clean_stack": 1.53}], "new_bonds_angstrom": {"Ga6–O258": 1.87, "Ga13–N271": 1.88, "Ga14–O266": 2.01, "Ga17–N271": 1.97, "In23–N271": 2.12, "In33–O242": 2.36, "Zn59–O224": 2.17, "Zn60–O64": 2.27, "Zn60–O126": 2.02, "Zn60–N271": 1.97, "O82–Al176": 2.08}, "broken_bonds_angstrom": {"Ga6–O266": 3.58, "Ga13–O258": 3.18, "In30–O242": 3.4, "Zn50–O224": 3.09, "Zn57–O100": 2.62, "Zn60–O68": 3.41, "Zn60–O129": 3.21, "Zn60–O140": 3.65, "O82–Al149": 2.68}, "largest_move_of_a_host_atom_angstrom": {"within 5 Å": 1.47, "beyond": 1.05}, "included_correction_for_periodic_images_eV": 0.01, "near_atoms_angstrom": {"N271": [0.0, 0.31, 0.11], "Zn60": [-0.31, -1.56, -0.43], "Ga17": [1.56, 0.24, -1.09], "Ga13": [0.35, 0.07, 1.95], "In23": [-1.45, 1.85, 0.01], "O64": [1.92, -1.55, -0.83], "O238": [0.42, 0.41, -2.73], "O245": [2.09, -0.53, 1.99], "O129": [-0.53, -1.34, 2.77], "O140": [-2.94, 0.62, 0.85], "O126": [-1.14, -1.9, -2.24], "O243": [2.12, 1.99, -1.22], "O263": [0.15, -3.11, 0.57], "Ga16": [-1.36, -0.23, -3.08], "O258": [-0.26, 3.12, 1.3], "Zn50": [1.49, 3.05, 0.39], "O232": [-2.66, 0.65, -2.19], "O85": [0.3, 1.23, 3.43], "O75": [3.15, 2.29, 1.17], "Zn57": [-4.09, 0.87, -0.7], "In36": [3.95, 0.34, 1.83], "Ga6": [0.23, 3.1, 3.1], "O78": [-2.29, 1.83, 3.52], "In30": [-3.84, 0.88, 2.65], "O195": [0.96, 4.59, -0.71], "In33": [4.22, 2.57, -0.68], "O242": [5.1, 0.48, -0.02], "O218": [-4.04, -1.12, 3.13], "O224": [1.9, 3.8, 3.36], "In37": [-5.42, -1.7, -0.27], "O103": [-0.84, 4.19, 4.2], "O206": [5.23, 1.54, 2.96], "Zn59": [3.18, 3.82, 5.12], "Zn47": [0.32, 2.75, 6.89], "Ga3": [0.13, 5.29, 5.42], "O266": [1.52, 4.2, 6.25], "Ga14": [2.39, -5.17, 7.05]}}, "higher_forms_without_the_electronic_search": {"HSE06": [{"eV_higher": 0.22, "net_spin_moment_mu_B": 0, "new_bonds_angstrom": {"Ga6–O258": 1.86, "Ga13–N271": 1.88, "Ga14–O266": 2.01, "Ga17–N271": 1.89, "In23–N271": 2.11, "In33–O242": 2.37, "Zn59–O224": 2.16, "Zn60–N271": 2.04, "O82–Al176": 2.1}, "broken_bonds_angstrom": {"Ga6–O266": 3.53, "Ga13–O258": 3.04, "Ga17–O131": 2.71, "In30–O242": 3.24, "Zn50–O224": 3.1, "Zn60–O263": 2.56, "O82–Al149": 2.67}}], "r²SCAN": [{"eV_higher": 0.17, "net_spin_moment_mu_B": 0, "new_bonds_angstrom": {"Ga6–O258": 1.86, "Ga13–N271": 1.88, "Ga14–O266": 2.03, "Ga17–N271": 1.9, "In23–N271": 2.11, "In33–O242": 2.35, "Zn59–O224": 2.15, "Zn60–N271": 2.04, "O82–Al176": 2.13}, "broken_bonds_angstrom": {"Ga6–O266": 3.52, "Ga13–O258": 3.04, "Ga17–O131": 2.67, "In30–O242": 3.17, "Zn50–O224": 3.08, "O82–Al149": 2.65}}, {"eV_higher": 0.46, "net_spin_moment_mu_B": 0, "new_bonds_angstrom": {"Ga6–O258": 2.09, "Ga13–N271": 1.93, "Ga17–N271": 1.87, "In23–N271": 2.11, "Zn60–N271": 1.97, "O82–Al176": 2.14}, "broken_bonds_angstrom": {"Ga17–O131": 2.64, "In30–O242": 2.89, "O82–Al149": 2.62}}, {"eV_higher": 0.56, "net_spin_moment_mu_B": 0, "new_bonds_angstrom": {"Ga6–O258": 2.08, "Ga13–N271": 1.93, "Ga17–N271": 1.91, "In23–N271": 2.12, "In33–O242": 2.42, "Zn60–O126": 2.02, "Zn60–N271": 1.89, "O82–Al176": 2.11}, "broken_bonds_angstrom": {"In30–O242": 3.22, "Zn60–O68": 3.02, "Zn60–O129": 3.08, "Zn60–O140": 3.23, "O82–Al149": 2.65}}, {"eV_higher": 0.72, "net_spin_moment_mu_B": 0, "new_bonds_angstrom": {"Ga6–O258": 1.86, "Ga13–N271": 1.86, "Ga14–O266": 2.06, "Ga17–N271": 1.9, "In23–N271": 2.09, "In24–O258": 2.22, "Zn50–N271": 2.15}, "broken_bonds_angstrom": {"Ga6–O266": 3.69, "Ga13–O258": 3.52, "In24–O263": 2.93, "Zn50–O258": 2.56}}]}}], "agreement_of_the_functionals": {"formation_energies_of_one_sign": "4 of 7"}, "run_times": ["r²SCAN relaxation in our DFT code, 44 runs (270 atoms): 71 to 1,746 s each on 16 vCPUs (AMD EPYC, Intel Xeon, Intel Xeon 6975P-C).", "search of the defect's forms with the learned potential PET-MAD, 2 runs (270 atoms): 173 to 279 s each on 16 vCPUs (AMD EPYC, Intel Xeon).", "r²SCAN single point with a search for lower states in our DFT code, 8 runs (270 atoms): 135 to 2,967 s each on 16 vCPUs (AMD EPYC, Intel Xeon).", "r²SCAN rough single points on the proposed forms in our DFT code, 6 runs (270 atoms): 73 to 259 s each on 16 vCPUs (Intel Xeon).", "relaxations with a learned potential, and not DFT, 11 runs (270 atoms): 9 to 21 s each on one shared H100.", "r²SCAN relaxation in our DFT code, 4 runs (270 atoms): 13 to 34 s each on one H100.", "r²SCAN single point with a search for lower states in our DFT code, 2 runs (270 atoms): 13 to 14 s each on one H100.", "HSE06 relaxation in our DFT code (270 atoms): 19 s on one H200.", "HSE06 single point with a search for lower states in our DFT code (270 atoms): 35 s on one H200.", "HSE06 relaxation in our DFT code, 2 runs (270 atoms): 1,421 to 1,999 s each on 16 vCPUs (Intel Xeon).", "HSE06 relaxation in our DFT code (270 atoms): 719 s on 32 vCPUs (AMD EPYC).", "HSE06 relaxation in our DFT code, 15 runs (270 to 540 atoms): 18 to 152 s each on one H100.", "HSE06 single point with a search for lower states in our DFT code, 13 runs (270 atoms): 38 to 253 s each on one H100.", "HISS single point with a search for lower states in our DFT code, 8 runs (270 atoms): 52 to 130 s each on one H100.", "TASK single point with a search for lower states in our DFT code, 4 runs (270 atoms): 13 to 31 s each on one H100.", "TASK single point with a search for lower states in our DFT code, 4 runs (270 atoms): 129 to 380 s each on 16 vCPUs (AMD EPYC, Intel Xeon).", "HSE06 relaxation in our DFT code (540 atoms): 555 s on 60 vCPUs (Intel Xeon)."]}